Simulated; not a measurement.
{"formula": "CaRe2O8", "space_group": "P-3m1", "property": "band gap", "method": {"name": "HSE06, without phonons or spin–orbit coupling, but for the values that name the coupling", "program": "dft"}, "notes": ["HSE06's band edges were sought on its k-mesh, at points where the ground state's bands lie at or near their edges, and where its own levels pointed to a narrower gap. So a place that symmetry doesn't fix is usually taken from those bands, and is only rough.", "The change that spin–orbit coupling makes to the gap is from HSE06 made self-consistent with it.", "Coordinates of k are in the reciprocal axes of the conventional cell."], "caution": "The crystal's structure or ground state is in some doubt; see the notes after the results.", "values": {"band_gap_eV": 5.47, "gap_type": "indirect", "valence_top_at": "near k = (0, 0.31, 0.42)", "conduction_bottom_at": "A", "least_direct_gap_eV": 5.52, "least_direct_gap_at": "A", "band_gap_with_spin_orbit_eV": 5.45, "least_direct_gap_with_spin_orbit_eV": 5.51}, "structure": {"cell": {"a": 6.332, "c": 4.891}, "sites": [["Ca", "1a", 0, 0, 0], ["Re", "2d", "1/3", "2/3", 0.3481], ["O", "2d", "1/3", "2/3", 0.6976], ["O", "6i", 0.1827, 0.8173, 0.2418]], "relaxed_in": "r²SCAN+rVV10", "starting_structure": "a calculated one, made by putting other elements into a structure from the Materials Project or the Crystallography Open Database and relaxing it with the learned potential PET-OMat"}, "ground_state": {"method": "r²SCAN+rVV10", "program": "dft", "energy_above_hull_meV_per_atom": 0, "band_gap_eV": 4.38, "band_gap_with_spin_orbit_eV": 4.36, "magnetic_order": "none"}, "notes_on_the_results": {"notes": ["The remaining notes are on the crystal's structure and ground state.", "The crystal's relaxation moved far from the starting structure."], "on_the_method": {"known_error": "In our tests on 35 oxides of early transition metals to which it gave over 4 eV, HSE06's gap was always wider than the measured one, mostly an edge of absorption, by 1.0 eV on average."}}, "run_times": {"this_property": ["HSE06 single point with band energies, 2 runs (11 atoms, 36 k-points): 7 s (bands at 1 k-point) and 8 s (bands at 3 k-points) on 16 vCPUs.", "HSE06+SOC single point with band energies (11 atoms, 36 k-points, bands at 1 k-point): 56 s on 16 vCPUs (AMD EPYC).", "Together these used 19 vCPU-minutes."]}}